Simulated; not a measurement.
{"formula": "Ca2Fe2O5", "space_group": "Pbam", "property": "orbital make-up of the electronic states", "method": {"name": "r²SCAN+U (U = 2.5 eV on Fe), with Löwdin's projections of the states", "program": "our DFT code", "known_error": "In our tests on eleven compounds of Cr to Ni, VASP's U, which acts on other orbitals than our DFT code's, gave the d states 1 to 9 points more of the valence edge, in one made the lowest empty state another band's, and moved the d states' centre up by up to 0.4 eV and the anion's p down by up to 0.6 in the five where those were compared, while another choice of orbitals often changes a share by 10 to 60% of itself."}, "notes": ["Our DFT code projects the states on free atoms' orbitals, made orthogonal by Löwdin's method, and our own script averages over energy, so counts and shares are approximate.", "A shell's centre is the mean energy of the middle 80% of its filled states, over all its element's atoms, and its marks are the means around their 10% and 90% points. Its count includes its share of the bonds, so a formally empty shell has one too.", "What a shell has below the lowest energy that is counted, as in the 2s bands of N, O and F, is left out, so its count can be short.", "Energies are from the valence-band top, and states are counted down to −12 eV. A shell may have gaps between its marks, so its centre is a mean and needn't be a level. Weight in a distant band can pull a mark far out, and the centre too.", "The U lowers the filled states of the shell that it acts on and raises the empty ones, so these figures depend on its size.", "The shares of the highest filled and the lowest empty state are means over any states that are degenerate with them. Those within 0.3 eV can differ, since a flatter band nearby can outweigh that state.", "The rest of the states lies in shells that aren't named, such as most elements' outer s, or in no orbital, as between the atoms. Most metals' empty p shells aren't projected on, so their neighbours' counts and shares take in part of that weight.", "The empty d shell of Ca is projected on for the shares, and not for the counts.", "The d shell of Ca is wide enough to take in part of the neighbours' states, so its weight in the filled states can be too high.", "The remaining notes are on the crystal's structure and ground state.", "In our tests on oxides, the gap in r²SCAN with a U missed measured ones by 0.5 eV on average, and was about as often too wide as too narrow.", "r²SCAN+U can choose the wrong magnetic order, or give one to a crystal that really has none."], "structure": {"cell": {"a": 5.365, "b": 10.072, "c": 3.967}, "sites": [["Ca", "4g", 0.2233, 0.1167, 0], ["Fe", "4h", 0.2469, 0.3614, 0.5], ["O", "2b", 0, 0, 0.5], ["O", "4g", 0.2208, 0.3832, 0], ["O", "4h", 0.0982, 0.6939, 0.5]], "relaxed_in": "r²SCAN+U (U = 2.5 eV on Fe)", "starting_structure": "a calculated one from the Alexandria database"}, "values": {"filled_shells": {"Fe 3d": {"electrons_per_atom": 5.7, "centre_eV": -5.27, "lower_mark_eV": -6.5, "upper_mark_eV": -1.4}, "O 2p": {"electrons_per_atom": 5.3, "centre_eV": -2.44, "lower_mark_eV": -5.2, "upper_mark_eV": -0.7}}, "shares_within_0.3_eV_of_the_valence_band_top_percent": {"O 2p": 72, "Fe 3d": 24, "Ca 3d": 1, "the rest": 4}, "shares_within_0.3_eV_of_the_conduction_band_bottom_percent": {"Fe 3d": 75, "O 2p": 12, "Ca 3d": 6, "the rest": 6}, "shares_of_the_highest_filled_state_percent": {"O 2p": 74, "Fe 3d": 23, "Ca 3d": 1, "the rest": 3}, "shares_of_the_lowest_empty_state_percent": {"Fe 3d": 69, "Ca 3d": 11, "O 2p": 10, "the rest": 9}}, "ground_state": {"method": "r²SCAN+U", "program": "our DFT code", "energy_above_hull_meV_per_atom": 40, "magnetic_order": "antiferromagnetic"}, "notes_on_the_results": {"notes": ["The remaining notes are on the crystal's structure and ground state.", "The crystal lies 40 meV per atom above another structure of this formula, a measured one (COD 7229416) in space group Pnma."]}, "run_times": {"this_property": ["Our DFT code, r²SCAN+U single point with density of states, 2 runs (36 atoms, 60 k-points, 462-point k-mesh for the density of states, spin-polarised): 86 to 95 s each on 16 vCPUs (AMD EPYC).", "Of these, the runs added for the analysis of the shells (methods run: r²SCAN+U) used 25 vCPU-minutes.", "Of these, the runs added for the analysis of the band edges (methods run: r²SCAN+U) used 23 vCPU-minutes.", "A calculation may also rest on runs that weren't added for it."]}}